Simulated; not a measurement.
{"formula": "MnAu8In2", "space_group": "Immm", "property": "magnetic ground state among collinear orders", "method": {"name": "r²SCAN", "program": "dft", "known_error": "On metals of V to Ni other than oxides and halides in our tests, it told rightly whether a magnet has a net moment or is an antiferromagnet in 82 of 96, made strong magnets' net moments 14% too large on average, and gave moments to 13 of 22 that have no magnetic order. Its competing phases and elements may have used any of our builds. Put on one zero, their energies agreed within 0.13 meV per atom in nine of ten, but about one magnetic run in fifty ended in another state."}, "notes": ["The moments are spins alone, and a site's is that within a sphere whose radius is about 0.4 of its atom's shortest bond.", "A label such as Au1 counts that element's sites, in the structure's order.", "The values with spin–orbit coupling rest on a further run, with no atom moved and the spins started along c. All the others leave it out.", "Moments that are too large can reverse the polarisation's sign, as they do in iron.", "In our tests r²SCAN made most magnetic metals' net moments too large, a few by over half. A weak moment can be several times too large, and even a large one may not be real."], "caution": "Some of these results are doubtful; see the notes after them.", "values": {"magnetic_order": "ferromagnetic", "kind_of_order_is_decided_in_this_method": false, "net_moment_μB_per_formula_unit": 4.56, "magnetisation_T": 0.26, "site_moments_μB": {"Mn": 4.34, "Au1": 0.03}, "spin_polarisation_at_fermi_level_percent": -2, "with_spin_orbit": {"sizes_of_spin_moments_μB": {"Mn": 4.32}, "net_spin_moment_μB_per_formula_unit": 4.48}, "without_it_on_the_same_k_points": {"sizes_of_spin_moments_μB": {"Mn": 4.33}, "net_spin_moment_μB_per_formula_unit": 4.47}, "list_of_orders": [{"order": "spins opposed in all of the Mn–Mn pairs at 4.31 Å, all at 6.88 Å and half at 8.02 Å", "energy_meV_per_magnetic_atom": -8.3}, {"order": "spins opposed in none of the Mn–Mn pairs at 4.31 Å, all at 6.88 Å and half at 8.02 Å", "energy_meV_per_magnetic_atom": -3.6}, {"order": "parallel spins", "energy_meV_per_magnetic_atom": 0}, {"order": "spins opposed in none of the Mn–Mn pairs at 4.31 Å, none at 6.88 Å and all at 8.02 Å", "energy_meV_per_magnetic_atom": 5.1}]}, "structure": {"cell": {"a": 4.022, "b": 8.47, "c": 12.135}, "sites": [["Mn", "2a", 0, 0, 0], ["Au", "4h", 0, 0.2647, 0.5], ["Au", "4j", 0.5, 0, 0.1729], ["Au", "8l", 0, 0.2521, 0.1626], ["In", "4i", 0, 0, 0.3576]], "relaxed_in": "r²SCAN", "starting_structure": "a calculated one from the Alexandria database"}, "ground_state": {"method": "r²SCAN", "program": "dft", "energy_above_hull_meV_per_atom": 16}, "notes_on_the_results": {"notes": ["By their coarse meshes of k-points, the list's energies can be several meV off.", "The polarisation is averaged over about 0.1 eV, and is negative since it favours the minority spin.", "The crystal's relaxation moved far from the starting structure.", "The magnetic order is undecided, since the lowest states are too close to rank with confidence. The values are for one of them.", "This is the lowest state found from nine collinear starts. The list's distances and energies, per Mn, are from rougher runs with fewer k-points, on the structure to which parallel spins first relaxed. With the two compared states relaxed and with the full k-points, the lowest of them no longer lies lower. The list leaves out further states, from +24 up."]}}